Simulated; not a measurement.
{"formula": "CuTe2Se2", "space_group": "C2/c", "property": "electric field gradients and quadrupole couplings", "method": {"name": "r²SCAN+rVV10", "program": "dft", "known_error": "In our tests on 74 crystals, 83 quadrupole couplings of various elements lay typically 10% from the measured ones, and within 25% four times in five, though small ones can be far off."}, "notes": ["The gradients are for atoms at rest. Vzz is the tensor's principal value of largest size. A coupling is the size of eQVzz/h, for the isotope's tabulated quadrupole moment Q (Stone, IAEA, INDC(NDS)-0833, 2021).", "Spin–orbit coupling is left out, which can move the gradients at and beside Te. In our tests it moved some heavy elements' by next to nothing, and Bi's in Bi₂Se₃ by over half."], "caution": "Some of these results are doubtful; see the notes after them.", "structure": {"cell": {"a": 11.485, "b": 5.239, "c": 8.624, "beta": 89.12}, "sites": [["Cu", "4e", 0, 0.1484, 0.25], ["Te", "8f", 0.1156, 0.453, 0.0715], ["Se", "8f", 0.1441, 0.1481, 0.8272]], "relaxed_in": "r²SCAN+rVV10", "starting_structure": "a calculated one from the Alexandria database"}, "values": {"sites": {"Cu": {"Vzz_1e21_V_per_m2": 0.37, "asymmetry": 0.37, "Vzz_axis": "along b", "isotope": "63Cu", "quadrupole_coupling_size_MHz": 1.96, "highest_NQR_line_MHz": 1.0}, "Te": {"Vzz_1e21_V_per_m2": -69.4, "asymmetry": 0.37}, "Se": {"Vzz_1e21_V_per_m2": -22.7, "asymmetry": 0.7}}}, "ground_state": {"method": "r²SCAN+rVV10", "program": "dft", "energy_above_hull_meV_per_atom": 78, "magnetic_order": "none"}, "notes_on_the_results": {"notes": ["By Löwdin's projections, Cu's d orbitals hold 9.73 electrons, and dxy + dx²−y² − (dxz + dyz)/2 − dz² is +0.05, with z along the axis of Vzz. These counts move charge from anions to cations, so they compare only between sites with like neighbours, and to about 0.03 electron. A positive imbalance makes Vzz more positive, but uneven p orbitals, which aren't counted, often outweigh it.", "At Te and Se, a coarser mesh of k-points may change the gradient by up to a quarter, or by 0.04 × 10²¹ V/m² where it is small."]}, "run_times": {"this_property": ["r²SCAN+rVV10 single point with electric field gradients, 2 runs (10 atoms): 23 s (768 k-points) and 46 s (1,470 k-points) on 16 vCPUs (AMD EPYC).", "r²SCAN+rVV10 single point (10 atoms, 360 k-points): 22 s on 16 vCPUs (AMD EPYC).", "Together these used 24 vCPU-minutes."]}}